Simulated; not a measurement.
{"series": "Capture at the levels of As_Si–Ge_Si in α-quartz SiO₂", "what_changes": "the charge", "about": "These values are gathered from the members' own records, and the series may have further members that aren't given here. A pair of members is compared in the methods that have both. The methods disagree on it if two put it in opposite orders, each by more than any stated margin, and it's otherwise too close to tell if one is within that margin. Signs are counted likewise. A percentage is null where the mean size is within the margin. Agreement between methods doesn't show that they're right.", "quantities": [{"quantity": "the level above the valence band, in eV", "methods_and_checks": ["DFT, in supercells of 120 to 224 sites, with the screened hybrid HSE06, r²SCAN with 1/ε∞ of exact exchange (DD-r²SCAN), the middle-range hybrid HISS and plain r²SCAN. Each has its own band edges and its own curves, along the line between the two charges' minima. A small v is a vacancy. HSE06's levels passed their lab check, missing 55 measured ones, mostly in Si, Ge and GaN, by 0.13 eV on average (10% of the gap), while HISS's and r²SCAN's failed it. HSE06's differences within a host missed by 0.14 eV, nearly their own mean size, its only three in oxides were about 0.4 eV too shallow, and no gate oxide or silicon nitride was checked."], "members": [{"member": "(+1/0)", "note": "0 is never the stable charge. Its own record has further notes.", "HSE06": 4.46, "DD-r²SCAN": 6.3, "HISS": 5.35, "r²SCAN": 3.41}, {"member": "(0/-1)", "note": "0 is never the stable charge. Its own record has further notes.", "HSE06": 4.32, "DD-r²SCAN": 6.17, "HISS": 5.05, "r²SCAN": 3.45}], "agreement": {"margin": 0.03, "all methods": {"on_each_member's_sign": {"agree": 2, "disagree": 0}, "on_each_pair's_order": {"agree": 0}}, "DD-r²SCAN against HSE06": {"on_each_member's_sign": {"agree": 2, "disagree": 0}, "on_each_pair's_order": {"disagree": 0}, "mean_difference": 1.84, "mean_absolute_difference_as_percent_of_the_mean_size": 42.0, "mean_absolute_difference_in_changes_between_members_as_percent_of_their_mean_size": 7.1}, "HISS against HSE06": {"on_each_member's_sign": {"agree": 2, "disagree": 0}, "on_each_pair's_order": {"disagree": 0}, "mean_difference": 0.81, "mean_absolute_difference_as_percent_of_the_mean_size": 18.5, "mean_absolute_difference_in_changes_between_members_as_percent_of_their_mean_size": 114.3}, "r²SCAN against HSE06": {"on_each_member's_sign": {"agree": 2, "disagree": 0}, "on_each_pair's_order": {"agree": 0}, "mean_difference": -0.96, "mean_absolute_difference_as_percent_of_the_mean_size": 21.9, "mean_absolute_difference_in_changes_between_members_as_percent_of_their_mean_size": 128.6}}}, {"quantity": "the mean of the two charges' relaxation energies, in eV", "methods_and_checks": ["DFT, in supercells of 120 to 224 sites, with the screened hybrid HSE06, r²SCAN with 1/ε∞ of exact exchange (DD-r²SCAN), the middle-range hybrid HISS and plain r²SCAN. Each has its own band edges and its own curves, along the line between the two charges' minima. A small v is a vacancy. These missed their lab check: 20 in HSE06, mostly in GaN, were too large by 0.17 eV on average (53% of their mean), as an offset and not a factor, though changes within a host were good to 28%."], "members": [{"member": "(+1/0)", "note": "0 is never the stable charge. Its own record has further notes.", "HSE06": 2.51, "DD-r²SCAN": 2.94, "HISS": 2.84, "r²SCAN": 2.36}, {"member": "(0/-1)", "note": "0 is never the stable charge. Its own record has further notes.", "HSE06": 1.69, "DD-r²SCAN": 1.86, "HISS": 1.85, "r²SCAN": 1.6}], "agreement": {"margin": 0.03, "all methods": {"on_each_member's_sign": {"agree": 2, "disagree": 0}, "on_each_pair's_order": {"disagree": 0}}, "DD-r²SCAN against HSE06": {"on_each_member's_sign": {"agree": 2, "disagree": 0}, "on_each_pair's_order": {"disagree": 0}, "mean_difference": 0.3, "mean_absolute_difference_as_percent_of_the_mean_size": 14.3, "mean_absolute_difference_in_changes_between_members_as_percent_of_their_mean_size": 31.7}, "HISS against HSE06": {"on_each_member's_sign": {"agree": 2, "disagree": 0}, "on_each_pair's_order": {"disagree": 0}, "mean_difference": 0.245, "mean_absolute_difference_as_percent_of_the_mean_size": 11.7, "mean_absolute_difference_in_changes_between_members_as_percent_of_their_mean_size": 20.7}, "r²SCAN against HSE06": {"on_each_member's_sign": {"agree": 2, "disagree": 0}, "on_each_pair's_order": {"disagree": 0}, "mean_absolute_difference_as_percent_of_the_mean_size": 5.7, "mean_absolute_difference_in_changes_between_members_as_percent_of_their_mean_size": 7.3}}}, {"quantity": "the classical barrier to capturing a hole, in eV, where the level is in the gap and the curves give one under 2.5", "methods_and_checks": ["DFT, in supercells of 120 to 224 sites, with the screened hybrid HSE06, r²SCAN with 1/ε∞ of exact exchange (DD-r²SCAN), the middle-range hybrid HISS and plain r²SCAN. Each has its own band edges and its own curves, along the line between the two charges' minima. A small v is a vacancy. These missed their lab check: half of 16 in HSE06 were 0.12 to 2.3 eV where the measured activation energy is under 0.09, so a high one doesn't show that the real capture is slow."], "members": [{"member": "(+1/0)", "note": "0 is never the stable charge. Its own record has further notes."}, {"member": "(0/-1)", "note": "0 is never the stable charge. Its own record has further notes."}]}]}